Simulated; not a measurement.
{"property": "capture of carriers at a defect's level", "host": "monoclinic HfO₂", "formula": "HfO2", "space_group": "P2_1/c", "defect": "Zr on a site of Hf next to an interstitial N", "symbol": "Zr_Hf–N_i", "level": "(+1/0)", "method": "Every value is calculated by DFT, and not measured, in our plane-wave PAW DFT code. Each is under its method's name: the screened hybrid HSE06; DD-r²SCAN, which is r²SCAN with a share of 1/ε∞ = 0.22 of unscreened exact exchange; the middle-range hybrid HISS; or plain r²SCAN, whose gap is too narrow. The cell has 144 sites, on r²SCAN's lattice, with one mean-value k-point and smooth cutoffs centred on 510 eV (HSE06 and HISS) and 540 eV (DD-r²SCAN and r²SCAN). Each charge's start came from a search of many sites, shapes and spins in r²SCAN and HSE06, on an earlier build. HSE06 relaxed those starts. To find two states that a downhill path joins, one charge's structure is then given the other charge and relaxed. Each method relaxed both states at those spins, and followed each along the line through the minima, with closed shells kept unpolarised. Lower electronic states were searched for at both minima's structures, and not at the other points. The points take a looser SCF tolerance than the default, which moved a test's energy by under 0.2 meV. Where the carrier leaves its orbital on the defect, the difference of the two curves is extended as a straight line. Levels have Kumagai and Oba's correction (Phys. Rev. B 89, 195205), and count from that method's own band edges. The ions beyond the cell are added, as a second vibration that a point charge displaces, to the relaxation energies, Huang–Rhys factors, light, barriers and cross-sections. Cross-sections follow Alkauskas, Yan and Van de Walle (Phys. Rev. B 90, 075202), on each method's anharmonic curves. All take HSE06's electron–phonon coupling with the bands within 26 meV of the edge, uncorrected for the cell's charge, and a point charge's Sommerfeld factor at HSE06's harmonic mean mass. That analysis is by our own code. There is no spin–orbit coupling, dispersion term, vibrational entropy or narrowing of the gap by vibrations.", "lab_check": {"result": "This kind missed most of the marks that were set before it was compared with measurements. Only its levels passed. The figures are HSE06's, mostly for Si, Ge and GaN, and no gate oxide or silicon nitride was checked.", "levels": "Passed in HSE06 and DD-r²SCAN, and missed in the other two. 55 of 57 were found, and missed by 0.13 eV on average (10% of the gap), and by up to 0.67. DD-r²SCAN's missed by 0.13, HISS's by 0.18 and r²SCAN's by 0.28. Differences within a host missed by 0.14 eV, which is 90% of their mean size, though those over 0.2 eV had the right sign in 93% of pairs. The only three in oxides (Ga₂O₃ and ZnO) were all about 0.4 eV too shallow (34 to 71% of their depth). HSE06's gaps of GaN and AlN are 8% too narrow, and the other hybrids' 5 to 16% too wide. Oxides' gaps may be further off.", "relaxation_energies": "Missed. 20 were too large by 0.17 eV on average (53% of the measured mean), as an offset and not a factor, and the other hybrids' were larger still. In GaN about 0.07 eV of that comes from how the measured ones are defined. Changes within a host were good to 28%, and those over 0.1 eV had the right sign in 96% of pairs. Ten phonon energies were 37% too low, largely as they leave out the ions beyond the cell.", "light": "Missed. All 16 energies were too low, by 0.45 eV on average (17%; DD-r²SCAN's missed by 12% and HISS's by 11%) and by up to 1.3 in ZnO, though changes over 0.2 eV within a host all had the right sign. Ten widths in GaN were within 11% on average, but their order was unreliable.", "cross_sections": "Missed badly. 30 of 44 got a value. The 16 that release under three times their relaxation energy were off by a median factor of 10, and by up to 10⁵. The other 14 were off by a median factor of about 6,000, and by up to 10¹⁰ or more, nearly all too low, as were all 7 at attractive centres.", "barriers": "Missed. The cross-sections' own had a value for only 11, which missed by 0.02 eV on average, or as much as their size. Of the 16 classical barriers on the curves, 8 were under 0.1 eV, and the rest were 0.12 to 2.3 eV. So a high barrier or a small cross-section here doesn't show that the real capture is slow."}, "known_error": "A random sample, of 69 levels of 25 defects, was repeated in HSE06 in a cell about twice as large, at one k-point. In gaps over 2 eV the levels moved by 0.3% of the gap on average, the relaxation energies by 1.5% of their mean and the barriers by 5% of theirs. In narrower gaps those were 1.3%, 7% and 27%, the last mostly in a few cases. Cross-sections typically moved under twofold, but at worst by over 10⁵ (in Ge). By the later, fuller set of those repeats, about one in nine distances between the minima, and one in seven Huang–Rhys factors, moved by 10% or more. Searching 26 crossings in all coordinates changed their barriers by about 20% of their mean, and lowered 5 by over 0.1 eV. In a small cell, VASP's HSE06 repeated 172 sums of the two relaxation energies to 0.3% of their mean in the wider gaps, and to 0.5% in the narrower. In one more it ended in another electronic state, and was 55% higher. A barrier that rests on an extended curve is rough. Searching 61 defects again, with three times the random moves, found a lower state at 7 of their 183 stable charges (4%).", "definitions": "Q is the mass-weighted distance along the straight line from the higher charge's minimum (x = 0) to the lower's (x = 1). A charge's relaxation energy is its energy at the other's structure above its own minimum. Its phonon energy is from the cell's curvature along Q about that minimum, and its Huang–Rhys factor counts the phonons in its relaxation. A barrier on the curves is the least classical energy at which the two states meet, with the carrier at its band's edge. Tunnelling or a crossing off the line can make a real activation energy far lower, and a repulsive centre's field adds to it. Marcus's is (released − λ)²/4λ, for the mean relaxation energy λ, where the two are within twofold. A capture is inverted if it releases more than the final charge's relaxation energy. Light's energies are vertical ones, between the level and that band's edge. They're given where they lie in the gap and both charges keep the carrier on the defect, and don't show that it glows. A width is at half height, for a Gaussian. It takes one vibration along the line for all those in the cell, and so is narrower than they would give wherever soft and stiff ones both take part. A cross-section is for direct capture by many phonons alone, into one final structure, and is the coefficient over √(3kT/m), with the density-of-states mass. It leaves out capture through excited or hydrogen-like states, other vibrations, Auger capture and light, so a real one can be far larger. The carrier is taken to be in its band, though many oxides trap holes by themselves. A host's atom between the sites, with an empty site beside it, has sometimes just swung aside by about 1 Å, with its bonds whole. A small v is a vacancy.", "notes_with_values_in_HSE06_unless_they_name_another_method": ["In this host HSE06 traps a hole with no defect, about 0.11 eV from its band's edge. So a defect binds one only by as much as its level is deeper than that.", "Some of these results are doubtful; see the notes after them."], "band_gap_eV": {"HSE06": 5.72, "DD-r²SCAN": 6.58, "HISS": 6.58, "r²SCAN": 4.59}, "level_above_valence_band_eV": {"HSE06": 2.42, "DD-r²SCAN": 2.69, "HISS": 2.94, "r²SCAN": 1.52}, "distance_between_the_minima_u½Å": {"HSE06": 7.17, "DD-r²SCAN": 7.07, "HISS": 7.14, "r²SCAN": 7.05}, "longest_move_of_an_atom_Å": {"HSE06": 0.99, "DD-r²SCAN": 0.96, "HISS": 0.96, "r²SCAN": 0.98}, "part_of_each_relaxation_energy_from_ions_beyond_the_cell_eV": 0.28, "states": [{"charge": 1, "net_spin_μB": 0, "structure_in_HSE06": "One Zr lies on a 7-fold site of Hf, with 7 O at 2.04 to 2.39 Å. One N lies between the sites, with 2 O at 1.44 to 1.48 Å and 3 Hf at 2.29 to 2.68 Å. Those two atoms are 3.66 Å apart.", "relaxation_energy_eV": {"HSE06": 2.11, "DD-r²SCAN": 2.15, "HISS": 2.4, "r²SCAN": 1.66}, "phonon_energy_meV": {"HSE06": 43, "DD-r²SCAN": 42, "HISS": 46, "r²SCAN": 38}, "Huang_Rhys_factor": {"HSE06": 46.0, "DD-r²SCAN": 48.0, "HISS": 49.0, "r²SCAN": 40.0}}, {"charge": 0, "net_spin_μB": 1, "structure_in_HSE06": "One Zr lies on a 7-fold site of Hf, with 7 O at 2.04 to 2.32 Å and 1 N at 2.73 Å. One N lies 0.83 Å from a 3-fold site of O, with 1 O at 1.38 Å, 2 Hf at 2.18 to 2.21 Å and 1 Zr at 2.73 Å. Those two atoms are 2.73 Å apart.", "relaxation_is_a_rough_one_from_an_extended_curve_in": "HSE06, DD-r²SCAN, HISS and r²SCAN", "relaxation_energy_eV": {"HSE06": 4.75, "DD-r²SCAN": 5.12, "HISS": 5.47, "r²SCAN": 4.27}, "phonon_energy_meV": {"HSE06": 33, "DD-r²SCAN": 33, "HISS": 34, "r²SCAN": 31}, "Huang_Rhys_factor": {"HSE06": 140.0, "DD-r²SCAN": 150.0, "HISS": 160.0, "r²SCAN": 130.0}}], "electron_capture": {"reaction": "Zr_Hf–N_i(+1) + e⁻ → Zr_Hf–N_i(0)", "centre": "attractive", "energy_released_eV": {"HSE06": 3.3, "DD-r²SCAN": 3.89, "HISS": 3.64, "r²SCAN": 3.07}, "barrier_rests_on_an_extended_curve_in": "HSE06, DD-r²SCAN, HISS and r²SCAN", "absorbed_light_that_frees_the_carrier_eV": {"HSE06": 5.41, "DD-r²SCAN": 6.05, "HISS": 6.04}, "doubts_on_the_cross_section": "The coupling along the line is very weak, as it is where symmetry forbids it, so other vibrations, or a band just past the edge, may carry the capture. An attractive centre often captures much faster through its hydrogen-like states.", "direct_multiphonon_cross_section_at_300_K_cm²": {"HSE06": 4.3e-19, "DD-r²SCAN": 1.2e-17, "HISS": 4.9e-20, "r²SCAN": 3.4e-18}, "its_range_among_the_hybrids_in_decades": 2.4, "in_HSE06": {"coupling_eV_per_u½Å": 0.0014, "coupling_taken_at": "Zr_Hf–N_i(0)", "Sommerfeld_factor_at_300_K": 10.0, "coefficient_at_300_K_cm³_per_s": 4.1e-12, "cross_section_cm²": {"150 K": 9.4e-21, "450 K": 2.8e-18}, "its_activation_energy_near_300_K_eV": 0.14}}, "hole_capture": {"reaction": "Zr_Hf–N_i(0) + h⁺ → Zr_Hf–N_i(+1)", "centre": "neutral", "energy_released_eV": {"HSE06": 2.42, "DD-r²SCAN": 2.69, "HISS": 2.94, "r²SCAN": 1.52}, "barrier_on_the_curves_eV": {"HSE06": 0.05, "r²SCAN": 0.01}, "emitted_light_eV": {"HSE06": 0.31, "DD-r²SCAN": 0.53, "HISS": 0.53}, "doubts_on_the_cross_section": "The coupling along the line is very weak, as it is where symmetry forbids it, so other vibrations, or a band just past the edge, may carry the capture. In HSE06, DD-r²SCAN and HISS the curves cross close to the minimum at which the coupling was taken, where a coupling that is linear in the move vanishes, so the cross-section may be off tenfold or more, mostly by being too small.", "direct_multiphonon_cross_section_at_300_K_cm²": {"HSE06": 3.5e-18, "DD-r²SCAN": 8.3e-19, "HISS": 9.5e-19}, "its_range_among_the_hybrids_in_decades": 0.6, "in_HSE06": {"coupling_eV_per_u½Å": 0.004, "coupling_taken_at": "Zr_Hf–N_i(0)", "Sommerfeld_factor_at_300_K": 1.0, "coefficient_at_300_K_cm³_per_s": 2.3e-11, "cross_section_cm²": {"150 K": 3.1e-18, "450 K": 4.2e-18}, "its_activation_energy_near_300_K_eV": 0.01}}, "agreement_between_methods": {"the_level_lies": {"in the gap's lower half": "HSE06, DD-r²SCAN, HISS and r²SCAN"}, "the_lower_barrier_on_the_curves_is": {"the hole's": "HSE06, HISS and r²SCAN", "neither, within 0.05 eV or both too high": "DD-r²SCAN"}, "the_electron's_capture_is": {"not inverted": "HSE06, DD-r²SCAN, HISS and r²SCAN"}, "the_hole's_capture_is": {"inverted": "HSE06, DD-r²SCAN and HISS", "not inverted": "r²SCAN"}, "range_of_λ_among_the_hybrids_as_percent_of_its_mean": 14}, "atoms_in_HSE06": {"orbital_that_takes_the_carrier": "By Löwdin's projections at x = 0.44 and one k-point, which can make like atoms differ, it has 53% on N1 (mostly p), 21% on O1 (mostly p) and 8% on O2 (mostly p), and 1% on the half of the atoms that is furthest from the defect.", "bonds_and_near_distances_that_change_most_Å_from_+1_to_0": ["O1–N1 1.436 → 2.516", "Zr1–N1 3.661 → 2.730", "Hf1–N1 2.295 → 2.953", "Hf3–N1 2.677 → 2.208", "O1–Hf1 2.192 → 2.045", "Hf3–O1 2.296 → 2.157"], "columns": "atom | place at x = 0, in Å from the defect's middle | move to x = 1, in Å | moments at x = 0 and 1, in μB | Bader charges likewise", "nearest_atoms": ["Zr1 | -0.37 0.11 -1.79 | 0.01 -0.03 -0.05 | 0.00 0.02 | 2.73 2.72", "N1 | 0.37 -0.11 1.79 | -0.24 -0.08 -0.96 | 0.00 0.60 | -0.18 -0.54", "O1 | 0.20 -1.29 2.60 | -0.30 -0.31 0.30 | 0.00 0.05 | -0.96 -1.34", "O2 | 0.34 -0.58 0.39 | 0.35 -0.46 -0.48 | 0.00 0.21 | -0.98 -0.85", "O3 | 1.38 1.09 -1.42 | -0.02 0.04 -0.01 | 0.00 0.00 | -1.35 -1.35", "O4 | 0.80 -1.46 -2.38 | 0.07 0.07 -0.17 | 0.00 0.01 | -1.36 -1.34", "O5 | -0.99 1.53 -3.16 | 0.00 0.00 -0.02 | 0.00 0.00 | -1.39 -1.40", "O6 | -1.85 -1.10 -0.77 | 0.01 0.05 0.00 | 0.00 0.01 | -1.40 -1.40", "O7 | -1.41 1.60 -0.54 | 0.01 0.03 -0.03 | 0.00 0.03 | -1.40 -1.40", "O8 | -1.47 -0.97 -3.39 | 0.00 0.00 -0.02 | 0.00 0.00 | -1.40 -1.40", "Hf1 | -1.21 0.17 3.43 | 0.02 -0.13 0.03 | 0.00 0.00 | 2.75 2.78", "Hf2 | 2.17 0.51 0.51 | -0.01 0.02 -0.06 | 0.00 0.02 | 2.74 2.73", "O9 | 0.47 1.27 3.83 | 0.08 -0.16 -0.13 | 0.00 0.00 | -1.34 -1.36", "O10 | 1.04 2.16 1.05 | 0.06 0.05 0.03 | 0.00 0.00 | -1.34 -1.35", "Hf3 | -0.87 -2.28 0.83 | 0.04 0.11 0.13 | 0.00 0.01 | 2.77 2.73", "Hf4 | 1.83 -2.59 3.03 | -0.14 0.03 0.04 | 0.00 0.00 | 2.76 2.77"]}, "curves_in_HSE06": {"columns": "x | Q in u½Å | the cell's energy in eV above its own minimum, of Zr_Hf–N_i(+1) | of Zr_Hf–N_i(0). Brackets mark a point that the curve leaves out, as one charge's electrons are changing their state there or before it, and a dash one that wasn't obtained.", "points": ["-0.39 | -2.78 | 2.600 | (5.843)", "-0.30 | -2.12 | 1.417 | (4.659)", "-0.21 | -1.47 | 0.625 | (3.865)", "-0.13 | -0.94 | 0.235 | (3.473)", "0.00 | 0.00 | 0.000 | (3.230)", "0.11 | 0.80 | 0.112 | (3.307)", "0.22 | 1.59 | 0.355 | 3.044", "0.33 | 2.39 | 0.620 | 2.363", "0.44 | 3.19 | 0.847 | 1.714", "0.56 | 3.98 | 1.026 | 1.147", "0.67 | 4.78 | 1.181 | 0.672", "0.78 | 5.57 | 1.346 | 0.309", "0.89 | 6.37 | 1.554 | 0.080", "1.00 | 7.17 | 1.822 | 0.000", "1.15 | 8.23 | 2.293 | 0.149", "1.30 | 9.29 | 2.922 | 0.607", "1.45 | 10.36 | (3.787) | 1.403", "1.60 | 11.50 | – | 2.597"]}, "host_crystal": {"primitive_cell_Å": ["5.1136 0.0000 -0.0068", "0.0000 5.1816 0.0000", "-0.8647 0.0000 5.2237"], "supercell_matrix": [[-1, 2, -1], [1, 2, 1], [2, -1, -1]], "nearest_image_Å": 12.4, "means_over_directions_in_r²SCAN": {"optical_permittivity": 4.55, "static_permittivity": 17.6, "mean_longitudinal_optical_phonon_meV": 83}, "masses_of_one_band_and_valley_in_HSE06": {"electron": {"density_of_states": 1.6, "harmonic_mean": 1.3}, "hole": {"density_of_states": 3.1, "harmonic_mean": 2.7}}}, "notes_on_the_results": {"notes_with_values_in_HSE06_unless_they_name_another_method": ["This Zr_Hf–N_i(+1) lies 0.17 eV above the lowest that was found at that charge, and so is metastable. The level between the two charges' lowest states is at 2.59 eV from the valence band's edge.", "At the other charge's structure Zr_Hf–N_i(+1) has a lower electronic state than the one whose values are given: by 0.08 eV in HSE06 (net spin 0 μB), 0.17 eV in DD-r²SCAN (net spin 2 μB), 0.14 eV in HISS (net spin 0 μB) and 0.07 eV in r²SCAN (net spin 0 μB).", "Zr_Hf–N_i(0) is never the lowest charge (a negative U), by at least 0.05 eV: +1 and -1 are equal at 2.55 eV from the valence band's edge.", "In HSE06, DD-r²SCAN, HISS and r²SCAN an atom moves by over 0.6 Å, so one straight vibration describes the change only roughly."]}, "run_times": ["HSE06 relaxation and search for lower electronic states in our DFT code, 4 runs (145 atoms): 33 to 54 s each on one H100.", "HSE06 in our DFT code: both charges' relaxations, the points of both curves, and the searches for lower electronic states (145 atoms): 359 s on one H100.", "HSE06 relaxation of the perfect supercell, and band edges in the primitive cell, in our DFT code (144 atoms): 19 s on one H200.", "HSE06 electron–phonon couplings with the band edges in our DFT code (145 atoms): 113 s on one H100.", "DD-r²SCAN in our DFT code: both charges' relaxations, the points of both curves, and the searches for lower electronic states (145 atoms): 521 s on one H100.", "DD-r²SCAN relaxation of the perfect supercell, and band edges in the primitive cell, in our DFT code (144 atoms): 17 s on one H200.", "HISS in our DFT code: both charges' relaxations, the points of both curves, and the searches for lower electronic states (145 atoms): 479 s on one H100.", "HISS relaxation of the perfect supercell, and band edges in the primitive cell, in our DFT code (144 atoms): 49 s on one H200.", "r²SCAN in our DFT code: both charges' relaxations, the points of both curves, and the searches for lower electronic states (145 atoms): 2,064 s on 32 vCPUs (Intel Xeon 6975P-C).", "r²SCAN relaxation of the perfect supercell, and band edges in the primitive cell, in our DFT code (144 atoms): 20 s on 32 vCPUs (AMD EPYC)."]}